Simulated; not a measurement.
{"series": "A molecule breaks one of a surface atom's bonds (the etchant: H₂O; the proton's relay: none; the surface: amorphous Si₂N₂O with 1.7 NH₂, 3.4 OH and 3.4 NH per nm²; the site: 2; the atom's end groups: (OH); the atom's bonds to the solid: 3; the kind of bond: one to the solid)", "what_changes": "the bond", "about": "These values are gathered from the members' own records, and the series may have further members that aren't given here. A pair of members is compared in the methods that have both. The methods disagree on it if two put it in opposite orders, each by more than any stated margin, and it's otherwise too close to tell if one is within that margin. Signs are counted likewise. A percentage is null where the mean size is within the margin. Agreement between methods doesn't show that they're right.", "quantities": [{"quantity": "the barrier from the lowest earlier minimum on the surface to the saddle, in eV", "methods_and_checks": ["Plane-wave PAW DFT on slabs in VASP 6.6.1, with no zero-point terms. A learned potential proposed the structures, r²SCAN+rVV10 converged them, and any other method is a single point on those. Where 17 saddles from the same search were set against experiments, mostly for small molecules on silicon and metals, r²SCAN+rVV10's energy from the gas was off by 0.38 eV on average (70% of their mean size), and too low in 16. Against seven measured activation energies of eliminations from silanes, halodisilanes and germanes in the gas, r²SCAN+rVV10 with zero-point terms was off by 0.18 eV on average (8%), and missed our mark on the changes between like reactions (0.28 eV off, or about 100% of their mean size). On those molecules ωB97M-V (7%) and CCSD(T) (5%) met our marks. The highest step of one atom's removal didn't predict the measured activation energies of eight whole etches of Si and SiO₂, and missed our mark. Three of those, all by halogens or their atoms, had a stage for which no path to a stable product was found, and the other five were off by 0.8 eV on average (about 80%). These checks, and any counts of repeated searches, are from calculations in our DFT code, another code. The quickest 26 of 28 steps that were searched afresh in both codes had the same sort of outcome, though in one a search found only a part of the path. Their r²SCAN+rVV10 barriers and other energies differed by a mean 0.018 eV (under 2%), and by at most 0.05 eV but for two reaction energies (0.13 and 0.28 eV), whose searches probably found different products. The other 2 weren't compared. RPBE has no dispersion term, so can put a state that dispersion binds, as it does a large adsorbed molecule, far too high. The methods' agreement is therefore also counted without it."], "members": [{"member": "to *N (a back bond)", "note": "Its own record lists a doubt.", "r²SCAN+rVV10": 1.78, "HSE06-D3(BJ)": 1.85, "rev-vdW-DF2": 1.72, "RPBE": 1.67}, {"member": "to *O (a back bond)", "note": "Its own record lists a doubt.", "r²SCAN+rVV10": 1.69, "HSE06-D3(BJ)": 1.78, "rev-vdW-DF2": 1.64, "RPBE": 1.76}], "agreement": {"margin": 0.03, "all methods but RPBE": {"on_each_member's_sign": {"agree": 2, "disagree": 0}, "on_each_pair's_order": {"agree": 1, "disagree": 0}}, "all methods": {"on_each_member's_sign": {"agree": 2, "disagree": 0}, "on_each_pair's_order": {"agree": 0, "disagree": 1}}, "HSE06-D3(BJ) against r²SCAN+rVV10": {"on_each_member's_sign": {"agree": 2, "disagree": 0}, "on_each_pair's_order": {"agree": 1, "disagree": 0}, "mean_difference": 0.08, "mean_absolute_difference_as_percent_of_the_mean_size": 4.6, "mean_absolute_difference_in_changes_between_members_as_percent_of_their_mean_size": 22.2}, "rev-vdW-DF2 against r²SCAN+rVV10": {"on_each_member's_sign": {"agree": 2, "disagree": 0}, "on_each_pair's_order": {"agree": 1, "disagree": 0}, "mean_difference": -0.055, "mean_absolute_difference_as_percent_of_the_mean_size": 3.2, "mean_absolute_difference_in_changes_between_members_as_percent_of_their_mean_size": 11.1}, "RPBE against r²SCAN+rVV10": {"on_each_member's_sign": {"agree": 2, "disagree": 0}, "on_each_pair's_order": {"agree": 0, "disagree": 1}, "mean_difference": -0.02, "mean_absolute_difference_as_percent_of_the_mean_size": 5.2, "mean_absolute_difference_in_changes_between_members_as_percent_of_their_mean_size": 200.0}}}, {"quantity": "the largest rise on the whole way from the reactants to the products, any desorption included, in eV", "methods_and_checks": ["Plane-wave PAW DFT on slabs in VASP 6.6.1, with no zero-point terms. A learned potential proposed the structures, r²SCAN+rVV10 converged them, and any other method is a single point on those. Where 17 saddles from the same search were set against experiments, mostly for small molecules on silicon and metals, r²SCAN+rVV10's energy from the gas was off by 0.38 eV on average (70% of their mean size), and too low in 16. Against seven measured activation energies of eliminations from silanes, halodisilanes and germanes in the gas, r²SCAN+rVV10 with zero-point terms was off by 0.18 eV on average (8%), and missed our mark on the changes between like reactions (0.28 eV off, or about 100% of their mean size). On those molecules ωB97M-V (7%) and CCSD(T) (5%) met our marks. The highest step of one atom's removal didn't predict the measured activation energies of eight whole etches of Si and SiO₂, and missed our mark. Three of those, all by halogens or their atoms, had a stage for which no path to a stable product was found, and the other five were off by 0.8 eV on average (about 80%). These checks, and any counts of repeated searches, are from calculations in our DFT code, another code. The quickest 26 of 28 steps that were searched afresh in both codes had the same sort of outcome, though in one a search found only a part of the path. Their r²SCAN+rVV10 barriers and other energies differed by a mean 0.018 eV (under 2%), and by at most 0.05 eV but for two reaction energies (0.13 and 0.28 eV), whose searches probably found different products. The other 2 weren't compared. RPBE has no dispersion term, so can put a state that dispersion binds, as it does a large adsorbed molecule, far too high. The methods' agreement is therefore also counted without it."], "members": [{"member": "to *N (a back bond)", "note": "Its own record lists a doubt.", "r²SCAN+rVV10": 1.78, "HSE06-D3(BJ)": 1.85, "rev-vdW-DF2": 1.72, "RPBE": 1.67}, {"member": "to *O (a back bond)", "note": "Its own record lists a doubt.", "r²SCAN+rVV10": 1.69, "HSE06-D3(BJ)": 1.78, "rev-vdW-DF2": 1.64, "RPBE": 1.76}], "agreement": {"margin": 0.03, "all methods but RPBE": {"on_each_member's_sign": {"agree": 2, "disagree": 0}, "on_each_pair's_order": {"agree": 1, "disagree": 0}}, "all methods": {"on_each_member's_sign": {"agree": 2, "disagree": 0}, "on_each_pair's_order": {"agree": 0, "disagree": 1}}, "HSE06-D3(BJ) against r²SCAN+rVV10": {"on_each_member's_sign": {"agree": 2, "disagree": 0}, "on_each_pair's_order": {"agree": 1, "disagree": 0}, "mean_difference": 0.08, "mean_absolute_difference_as_percent_of_the_mean_size": 4.6, "mean_absolute_difference_in_changes_between_members_as_percent_of_their_mean_size": 22.2}, "rev-vdW-DF2 against r²SCAN+rVV10": {"on_each_member's_sign": {"agree": 2, "disagree": 0}, "on_each_pair's_order": {"agree": 1, "disagree": 0}, "mean_difference": -0.055, "mean_absolute_difference_as_percent_of_the_mean_size": 3.2, "mean_absolute_difference_in_changes_between_members_as_percent_of_their_mean_size": 11.1}, "RPBE against r²SCAN+rVV10": {"on_each_member's_sign": {"agree": 2, "disagree": 0}, "on_each_pair's_order": {"agree": 0, "disagree": 1}, "mean_difference": -0.02, "mean_absolute_difference_as_percent_of_the_mean_size": 5.2, "mean_absolute_difference_in_changes_between_members_as_percent_of_their_mean_size": 200.0}}}, {"quantity": "the saddle's energy from the gas, in eV", "methods_and_checks": ["Plane-wave PAW DFT on slabs in VASP 6.6.1, with no zero-point terms. A learned potential proposed the structures, r²SCAN+rVV10 converged them, and any other method is a single point on those. Where 17 saddles from the same search were set against experiments, mostly for small molecules on silicon and metals, r²SCAN+rVV10's energy from the gas was off by 0.38 eV on average (70% of their mean size), and too low in 16. Against seven measured activation energies of eliminations from silanes, halodisilanes and germanes in the gas, r²SCAN+rVV10 with zero-point terms was off by 0.18 eV on average (8%), and missed our mark on the changes between like reactions (0.28 eV off, or about 100% of their mean size). On those molecules ωB97M-V (7%) and CCSD(T) (5%) met our marks. The highest step of one atom's removal didn't predict the measured activation energies of eight whole etches of Si and SiO₂, and missed our mark. Three of those, all by halogens or their atoms, had a stage for which no path to a stable product was found, and the other five were off by 0.8 eV on average (about 80%). These checks, and any counts of repeated searches, are from calculations in our DFT code, another code. The quickest 26 of 28 steps that were searched afresh in both codes had the same sort of outcome, though in one a search found only a part of the path. Their r²SCAN+rVV10 barriers and other energies differed by a mean 0.018 eV (under 2%), and by at most 0.05 eV but for two reaction energies (0.13 and 0.28 eV), whose searches probably found different products. The other 2 weren't compared. RPBE has no dispersion term, so can put a state that dispersion binds, as it does a large adsorbed molecule, far too high. The methods' agreement is therefore also counted without it."], "members": [{"member": "to *N (a back bond)", "note": "Its own record lists a doubt.", "r²SCAN+rVV10": 0.77, "HSE06-D3(BJ)": 0.9, "rev-vdW-DF2": 0.77, "RPBE": 1.24}, {"member": "to *O (a back bond)", "note": "Its own record lists a doubt.", "r²SCAN+rVV10": 0.68, "HSE06-D3(BJ)": 0.83, "rev-vdW-DF2": 0.7, "RPBE": 1.33}], "agreement": {"margin": 0.03, "all methods but RPBE": {"on_each_member's_sign": {"agree": 2, "disagree": 0}, "on_each_pair's_order": {"agree": 1, "disagree": 0}}, "all methods": {"on_each_member's_sign": {"agree": 2, "disagree": 0}, "on_each_pair's_order": {"agree": 0, "disagree": 1}}, "HSE06-D3(BJ) against r²SCAN+rVV10": {"on_each_member's_sign": {"agree": 2, "disagree": 0}, "on_each_pair's_order": {"agree": 1, "disagree": 0}, "mean_difference": 0.14, "mean_absolute_difference_as_percent_of_the_mean_size": 19.3, "mean_absolute_difference_in_changes_between_members_as_percent_of_their_mean_size": 22.2}, "rev-vdW-DF2 against r²SCAN+rVV10": {"on_each_member's_sign": {"agree": 2, "disagree": 0}, "on_each_pair's_order": {"agree": 1, "disagree": 0}, "mean_difference": 0.01, "mean_absolute_difference_as_percent_of_the_mean_size": 1.4, "mean_absolute_difference_in_changes_between_members_as_percent_of_their_mean_size": 22.2}, "RPBE against r²SCAN+rVV10": {"on_each_member's_sign": {"agree": 2, "disagree": 0}, "on_each_pair's_order": {"agree": 0, "disagree": 1}, "mean_difference": 0.56, "mean_absolute_difference_as_percent_of_the_mean_size": 77.2, "mean_absolute_difference_in_changes_between_members_as_percent_of_their_mean_size": 200.0}}}, {"quantity": "the adsorption energy, in eV", "methods_and_checks": ["Plane-wave PAW DFT on slabs in VASP 6.6.1, with no zero-point terms. A learned potential proposed the structures, r²SCAN+rVV10 converged them, and any other method is a single point on those. Where 17 saddles from the same search were set against experiments, mostly for small molecules on silicon and metals, r²SCAN+rVV10's energy from the gas was off by 0.38 eV on average (70% of their mean size), and too low in 16. Against seven measured activation energies of eliminations from silanes, halodisilanes and germanes in the gas, r²SCAN+rVV10 with zero-point terms was off by 0.18 eV on average (8%), and missed our mark on the changes between like reactions (0.28 eV off, or about 100% of their mean size). On those molecules ωB97M-V (7%) and CCSD(T) (5%) met our marks. The highest step of one atom's removal didn't predict the measured activation energies of eight whole etches of Si and SiO₂, and missed our mark. Three of those, all by halogens or their atoms, had a stage for which no path to a stable product was found, and the other five were off by 0.8 eV on average (about 80%). These checks, and any counts of repeated searches, are from calculations in our DFT code, another code. The quickest 26 of 28 steps that were searched afresh in both codes had the same sort of outcome, though in one a search found only a part of the path. Their r²SCAN+rVV10 barriers and other energies differed by a mean 0.018 eV (under 2%), and by at most 0.05 eV but for two reaction energies (0.13 and 0.28 eV), whose searches probably found different products. The other 2 weren't compared. RPBE has no dispersion term, so can put a state that dispersion binds, as it does a large adsorbed molecule, far too high. The methods' agreement is therefore also counted without it."], "members": [{"member": "to *N (a back bond)", "note": "Its own record lists a doubt.", "r²SCAN+rVV10": -1.01, "HSE06-D3(BJ)": -0.95, "rev-vdW-DF2": -0.94, "RPBE": -0.43}, {"member": "to *O (a back bond)", "note": "Its own record lists a doubt.", "r²SCAN+rVV10": -1.01, "HSE06-D3(BJ)": -0.95, "rev-vdW-DF2": -0.95, "RPBE": -0.43}], "agreement": {"margin": 0.03, "all methods but RPBE": {"on_each_member's_sign": {"agree": 2, "disagree": 0}, "on_each_pair's_order": {"agree": 0, "disagree": 0, "too_close_to_tell": 1}}, "all methods": {"on_each_member's_sign": {"agree": 2, "disagree": 0}, "on_each_pair's_order": {"agree": 0, "disagree": 0, "too_close_to_tell": 1}}, "HSE06-D3(BJ) against r²SCAN+rVV10": {"on_each_member's_sign": {"agree": 2, "disagree": 0}, "on_each_pair's_order": {"agree": 0, "disagree": 0, "too_close_to_tell": 1}, "mean_difference": 0.06, "mean_absolute_difference_as_percent_of_the_mean_size": 5.9, "mean_absolute_difference_in_changes_between_members_as_percent_of_their_mean_size": null}, "rev-vdW-DF2 against r²SCAN+rVV10": {"on_each_member's_sign": {"agree": 2, "disagree": 0}, "on_each_pair's_order": {"agree": 0, "disagree": 0, "too_close_to_tell": 1}, "mean_difference": 0.065, "mean_absolute_difference_as_percent_of_the_mean_size": 6.4, "mean_absolute_difference_in_changes_between_members_as_percent_of_their_mean_size": null}, "RPBE against r²SCAN+rVV10": {"on_each_member's_sign": {"agree": 2, "disagree": 0}, "on_each_pair's_order": {"agree": 0, "disagree": 0, "too_close_to_tell": 1}, "mean_difference": 0.58, "mean_absolute_difference_as_percent_of_the_mean_size": 57.4, "mean_absolute_difference_in_changes_between_members_as_percent_of_their_mean_size": null}}}, {"quantity": "the reaction energy, in eV", "methods_and_checks": ["Plane-wave PAW DFT on slabs in VASP 6.6.1, with no zero-point terms. A learned potential proposed the structures, r²SCAN+rVV10 converged them, and any other method is a single point on those. Where 17 saddles from the same search were set against experiments, mostly for small molecules on silicon and metals, r²SCAN+rVV10's energy from the gas was off by 0.38 eV on average (70% of their mean size), and too low in 16. Against seven measured activation energies of eliminations from silanes, halodisilanes and germanes in the gas, r²SCAN+rVV10 with zero-point terms was off by 0.18 eV on average (8%), and missed our mark on the changes between like reactions (0.28 eV off, or about 100% of their mean size). On those molecules ωB97M-V (7%) and CCSD(T) (5%) met our marks. The highest step of one atom's removal didn't predict the measured activation energies of eight whole etches of Si and SiO₂, and missed our mark. Three of those, all by halogens or their atoms, had a stage for which no path to a stable product was found, and the other five were off by 0.8 eV on average (about 80%). These checks, and any counts of repeated searches, are from calculations in our DFT code, another code. The quickest 26 of 28 steps that were searched afresh in both codes had the same sort of outcome, though in one a search found only a part of the path. Their r²SCAN+rVV10 barriers and other energies differed by a mean 0.018 eV (under 2%), and by at most 0.05 eV but for two reaction energies (0.13 and 0.28 eV), whose searches probably found different products. The other 2 weren't compared. RPBE has no dispersion term, so can put a state that dispersion binds, as it does a large adsorbed molecule, far too high. The methods' agreement is therefore also counted without it."], "members": [{"member": "to *N (a back bond)", "note": "Its own record lists a doubt. It's to the lowest product found. The path's own is -0.32 eV in r²SCAN+rVV10.", "r²SCAN+rVV10": -0.48, "HSE06-D3(BJ)": -0.36, "rev-vdW-DF2": -0.27, "RPBE": 0.44}, {"member": "to *O (a back bond)", "note": "Its own record lists a doubt. It's to the lowest product found, which is at another bond or site than the path. The path's own is +0.30 eV in r²SCAN+rVV10.", "r²SCAN+rVV10": -0.34, "HSE06-D3(BJ)": -0.32, "rev-vdW-DF2": -0.22, "RPBE": 0.24}], "agreement": {"margin": 0.03, "all methods but RPBE": {"on_each_member's_sign": {"agree": 2, "disagree": 0}, "on_each_pair's_order": {"agree": 1, "disagree": 0}}, "all methods": {"on_each_member's_sign": {"agree": 0, "disagree": 2}, "on_each_pair's_order": {"agree": 0, "disagree": 1}}, "HSE06-D3(BJ) against r²SCAN+rVV10": {"on_each_member's_sign": {"agree": 2, "disagree": 0}, "on_each_pair's_order": {"agree": 1, "disagree": 0}, "mean_difference": 0.07, "mean_absolute_difference_as_percent_of_the_mean_size": 17.1, "mean_absolute_difference_in_changes_between_members_as_percent_of_their_mean_size": 71.4}, "rev-vdW-DF2 against r²SCAN+rVV10": {"on_each_member's_sign": {"agree": 2, "disagree": 0}, "on_each_pair's_order": {"agree": 1, "disagree": 0}, "mean_difference": 0.165, "mean_absolute_difference_as_percent_of_the_mean_size": 40.2, "mean_absolute_difference_in_changes_between_members_as_percent_of_their_mean_size": 64.3}, "RPBE against r²SCAN+rVV10": {"on_each_member's_sign": {"agree": 0, "disagree": 2}, "on_each_pair's_order": {"agree": 0, "disagree": 1}, "mean_difference": 0.75, "mean_absolute_difference_as_percent_of_the_mean_size": 182.9, "mean_absolute_difference_in_changes_between_members_as_percent_of_their_mean_size": 242.9}}}]}